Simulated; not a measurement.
{"formula": "Al2AsP", "space_group": "I-42d", "property": "Raman spectrum", "method": {"name": "harmonic modes at Γ, from force constants, Born charges and Raman tensors by perturbation theory in r²SCAN, with Placzek's formula for a powder's areas at 532 nm and 300 K, off resonance", "program": "The DFT code, with our own scripts for the modes, their symmetries and their areas", "known_error": "In our tests on 40 insulators, half of 110 measured Raman lines were met within 1.4%, and nine in ten within 7%; the line of largest area was the one that is measured strongest in 8 of 10 crystals (whose spectra we took from memory), and no efficiency was set against a measured one."}, "notes": ["Strongest means of largest area. Widths aren't calculated, and a narrow line may stand taller.", "Only a few kinds of bond are examined in naming a mode's motion, so it may also stretch others.", "The remaining notes are on the crystal's structure and ground state.", "The gap in r²SCAN is typically 20 to 30% too narrow, by our tests."], "caution": "Some of these results are doubtful; see the notes after them.", "structure": {"cell": {"a": 5.578, "c": 11.148}, "sites": [["Al", "8d", 0.2611, 0.25, 0.125], ["As", "4a", 0, 0, 0], ["P", "4b", 0, 0, 0.5]], "relaxed_in": "r²SCAN", "starting_structure": "a calculated one from the Alexandria database"}, "values": {"lines_allowed_by_symmetry": 13, "strongest_line_cm-1": 350, "strongest_line_percent_of_area": 42, "strongest_line_efficiency_1e-9_per_cm_per_sr": 290, "total_efficiency_1e-9_per_cm_per_sr": 680, "lines": [{"frequency_cm-1": 121, "symmetry": "E", "area_percent_of_strongest": "<1", "kinetic_energy_and_motion": "As 62%, Al 31%"}, {"frequency_cm-1": 160, "symmetry": "B1", "area_percent_of_strongest": 1, "kinetic_energy_and_motion": "As 70%, Al 22%"}, {"frequency_cm-1": 167, "symmetry": "E", "area_percent_of_strongest": 4, "kinetic_energy_and_motion": "Al 53%, P 33%"}, {"frequency_cm-1": 174, "symmetry": "B2", "area_percent_of_strongest": "<1", "kinetic_energy_and_motion": "Al 37%, P 32%, As 31%"}, {"frequency_cm-1": 256, "symmetry": "E", "area_percent_of_strongest": 2, "kinetic_energy_and_motion": "As 43%, P 40%, Al 18%"}, {"frequency_cm-1": 288, "symmetry": "B1", "area_percent_of_strongest": "<1", "kinetic_energy_and_motion": "P 39%, Al 33%, As 29%; stretches Al–As"}, {"frequency_cm-1": 340, "symmetry": "E", "area_percent_of_strongest": 32, "kinetic_energy_and_motion": "Al 69%, As 29%; stretches Al–As"}, {"frequency_cm-1": 350, "symmetry": "A1", "area_percent_of_strongest": 100, "kinetic_energy_and_motion": "Al 100%; stretches Al–As and Al–P"}, {"frequency_cm-1": 351, "symmetry": "B2", "area_percent_of_strongest": 24, "kinetic_energy_and_motion": "Al 78%, As 21%; stretches Al–As"}, {"frequency_cm-1": 392, "symmetry": "B1", "area_percent_of_strongest": 3, "kinetic_energy_and_motion": "P 53%, Al 45%; stretches Al–P"}, {"frequency_cm-1": 393, "symmetry": "E", "area_percent_of_strongest": 34, "kinetic_energy_and_motion": "Al 48%, P 47%; stretches Al–P"}, {"frequency_cm-1": 425, "symmetry": "E", "area_percent_of_strongest": 22, "kinetic_energy_and_motion": "P 52%, Al 48%; stretches Al–P"}, {"frequency_cm-1": 426, "symmetry": "B2", "area_percent_of_strongest": 13, "kinetic_energy_and_motion": "Al 52%, P 48%; stretches Al–P"}], "optical_modes_by_where_symmetry_allows_them": {"Raman": "A1 + 3B1", "Raman and infrared": "3B2 + 6E", "neither Raman nor infrared": "2A2"}, "mean_electronic_permittivity": 7.77}, "ground_state": {"method": "r²SCAN", "program": "dft", "energy_above_hull_meV_per_atom": 3, "magnetic_order": "none"}, "notes_on_the_results": {"notes": ["A spectrum might not resolve the strongest and the line at 350.7 cm⁻¹. As one line, they would have an efficiency of 357 × 10⁻⁹ per cm and steradian, but only vibrations that symmetry makes equal count as one line here.", "In the vibration at 350 cm⁻¹, with the largest move of an atom taken as 0.1 Å, the first-order changes of length include +0.06 Å for Al–P (2.38 Å long) and −0.06 Å for Al–As (2.45 Å long).", "With a least direct gap of only 1.84 eV in r²SCAN, the Raman strengths are rough, and in our test a gap of 1.2 eV gave ZnO the wrong strongest line. They grow fast as a gap narrows, so any error in the gap shows in them, and a laser of 2.33 eV that is near the real gap, or above it, gives other strengths, by resonance.", "Polar modes are given at their transverse frequencies, with only the Raman area that is scattered within about 15 cm⁻¹ of those. Their longitudinal and oblique waves scatter at other frequencies, up to 468 cm⁻¹, and are left out of the lines, the total and the shares.", "A separate calculation of its harmonic spectrum, by frozen waves, found no imaginary mode at its own wavevectors."]}, "run_times": {"this_property": ["r²SCAN DFPT Γ-point phonons, permittivity and Born charges with their ground state (8 atoms, 5×5×5 k-mesh, 7×7×7 k-mesh for the density and further k-points of its own for the field's response): 31 s on 16 vCPUs (AMD EPYC).", "r²SCAN DFPT Raman tensors and χ⁽²⁾ with their ground state (8 atoms, 4×4×4 k-mesh, 8×8×8 k-mesh for the density and further k-points of its own for the field's response): 95 s on 16 vCPUs (AMD EPYC).", "Together these used 34 vCPU-minutes."]}}